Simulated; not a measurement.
{"formula": "TlCl", "space_group": "Fm-3m", "property": "Bader charges", "method": {"name": "r²SCAN+rVV10, with Bader's analysis of the density", "program": "our DFT code", "known_error": "In our tests on over 100 crystals, our DFT code's and VASP's mean charges of an element differed by 0.01 e in the median, and by about 0.3 e at most, in perchlorates, where our DFT code's match a calculation with all the electrons."}, "notes": ["A Bader charge is not an oxidation state: in a salt it's usually smaller, and in an alloy it also counts how the atoms share the space.", "Our own script averages the atoms' charges, and gives any maximum of the density on a bond between two like atoms of a non-metal or metalloid to those atoms.", "The values leave out spin–orbit coupling.", "The remaining notes are on the crystal's structure and ground state.", "A real form can lie above another if it is made at high pressure or temperature. DFT can also misrank two forms, as r²SCAN puts rutile above anatase, and hcp Co above bcc.", "Without spin–orbit coupling, the gap in r²SCAN+rVV10 of a halide of Tl or Pb is typically about 10% too narrow.", "With spin–orbit coupling a gap in r²SCAN+rVV10 is usually too narrow, so it needn't be nearer the real one than the gap without."], "structure": {"cell": {"a": 6.363}, "sites": [["Tl", "4a", 0, 0, 0], ["Cl", "4b", 0.5, 0.5, 0.5]], "relaxed_in": "r²SCAN+rVV10", "starting_structure": "a calculated one from the Materials Project"}, "values": {"mean_charges_e": {"Tl": 0.73, "Cl": -0.73}, "mean_basin_volumes_Å3": {"Tl": 32.1, "Cl": 32.3}}, "ground_state": {"method": "r²SCAN+rVV10", "program": "our DFT code", "energy_above_hull_meV_per_atom": 39, "magnetic_order": "none"}, "notes_on_the_results": {"notes": ["The remaining notes are on the crystal's structure and ground state.", "The crystal lies 39 meV per atom above another structure of this formula, a measured one (COD 9008794) in space group Pm-3m."]}, "run_times": {"this_property": ["Our DFT code, r²SCAN+rVV10 single point with Bader charges (2 atoms, 9×9×9 k-mesh): 4 s on 4 vCPUs (AMD EPYC)."]}}